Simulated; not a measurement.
{"formula": "CdAt", "space_group": "P-3m1", "property": "effective masses", "method": {"name": "r²SCAN+rVV10 without spin–orbit coupling or phonons, as the bare bands' conductivity masses, averaged over each edge's carriers at 300 K", "program": "The DFT code and BoltzTraP2 26.3.1", "known_error": "Without spin–orbit coupling, masses in compounds of Tl, Pb, Bi, Po or At can be far off, and in our tests on two lead chalcogenides were about four times the measured ones or more."}, "notes": ["A carrier's mass is the harmonic mean over directions.", "The distance to the next band is the least at one k-point, among the states within 0.1 eV of the edge.", "Spin–orbit coupling on its heavy atoms can change the masses markedly.", "The remaining notes are on the crystal's structure and ground state.", "Nearly all the compounds of At from which the hull is built are copies of like elements' compounds, so a missing competing phase is likelier than usual.", "Spin–orbit coupling, left out unless a result names it, is strong in At. In our r²SCAN tests it raised four astatides' formation energies by 0.2 eV per At atom, lowered KAtF₄'s by as much, and narrowed the astatides' gaps by up to 0.9 eV.", "The ground state's two gaps alone don't show whether spin–orbit coupling has inverted the bands.", "The gap in r²SCAN+rVV10 is typically 20 to 30% too narrow, by our tests.", "With spin–orbit coupling a gap in r²SCAN+rVV10 is usually too narrow, unless the bands are inverted, so it needn't be nearer the real one than the gap without."], "values": {"electron_mass_mₑ": 0.13, "electron_masses_by_direction_mₑ": {"in the ab plane": 0.15, "along c": 0.11}, "electron_density_of_states_mass_mₑ": 0.13, "effective_density_of_conduction_states_at_300_K_per_cm3": 1.2e+18, "conduction_bottom_at": "A", "distance_to_the_next_conduction_band_eV": 2.07, "hole_mass_mₑ": 0.44, "hole_masses_by_direction_mₑ": {"in the ab plane": 3.2, "along c": 0.16}, "hole_density_of_states_mass_mₑ": 1.3, "effective_density_of_valence_states_at_300_K_per_cm3": 3.8e+19, "valence_top_at": "A", "distance_to_the_next_valence_band_eV": 0.75}, "structure": {"cell": {"a": 4.373, "c": 9.568}, "sites": [["Cd", "2c", 0, 0, 0.139], ["At", "2d", "1/3", "2/3", 0.3176]], "relaxed_in": "r²SCAN+rVV10", "starting_structure": "a guess, made by putting other elements into another crystal's structure, with its cell estimated from like compounds, by learned potentials and a fit to DFT's volumes"}, "ground_state": {"method": "r²SCAN+rVV10", "program": "dft", "energy_above_hull_meV_per_atom": 56, "magnetic_order": "none"}, "notes_on_the_results": {"notes": ["The remaining notes are on the crystal's structure and ground state.", "The crystal's relaxation began in space group C2/m with 4 atoms in the primitive cell, and ended within 0.03 Å of the higher symmetry of space group P-3m1."]}, "run_times": {"this_property": ["r²SCAN+rVV10 single point with band energies (4 atoms, 72 k-points, bands at 107 k-points): 22 s on 4 vCPUs (Intel Xeon).", "r²SCAN+rVV10 single point with band energies, 4 runs (4 atoms, 72 k-points): from 7 s (bands at 284 k-points) to 11 s (bands at 320 k-points) on 16 vCPUs (Intel Xeon), summing to 38 s.", "BoltzTraP2, band interpolation and Boltzmann transport (4 atoms, 2 bands, 617 irreducible k-points): 6 s on 4 vCPUs (Intel Xeon).", "Together these used 12 vCPU-minutes."]}}